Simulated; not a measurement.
{"formula": "WMo3Se4S4", "space_group": "P3m1", "property": "Seebeck coefficient against doping and temperature", "of": {"carriers": "holes"}, "method": {"name": "Boltzmann equation at a constant relaxation time, on HSE06's bands with spin–orbit coupling, as our own script fitted them to its levels and r²SCAN's", "program": "The DFT code and BoltzTraP2 26.3.1", "known_error": "In our tests on 16 doped crystals with gaps under 1 eV in r²SCAN, it missed 66 measured coefficients by 20 μV/K in the median, and nine in ten by under 70. Our checks add no k-points between the lines that a note describes, so a value can occasionally be off by several times what they show, above all where many bands cross near an edge, as in a supercell."}, "notes": ["Each mass is that of one parabolic band with as many holes and the same conductivity or Seebeck coefficient. Those are of the holes alone, and count the undoped crystal's own among them.", "While one sign of carrier conducts, the coefficient depends on how the relaxation time changes with energy, and not on its length. The second set of values has scattering in proportion to the density of states, which in doped crystals missed measurements by more, nearly always falling short, and sometimes had the wrong sign.", "Doping only moves the Fermi level in the static crystal's bands, which is crude at 10²¹ per cm³. Phonon drag and polarons are left out, and whether the crystal can be so doped or so heated isn't calculated."], "caution": "Some of these results are doubtful; see the notes after them.", "values": {"net_doping_per_cm3": [1e+18, 1e+19, 1e+20, 1e+21], "seebeck_coefficient_microvolt_per_K": {"300 K": [495, 302, 142, 33], "600 K": [603, 406, 218, 75], "900 K": [432, 461, 271, 113]}, "seebeck_coefficient_with_scattering_by_density_of_states_microvolt_per_K": {"300 K": [423, 230, 81, 6], "600 K": [528, 332, 153, 24], "900 K": [172, 384, 202, 48]}, "seebeck_coefficient_by_axis_microvolt_per_K": {"a": {"300 K": [501, 307, 142, 36], "600 K": [603, 406, 216, 76], "900 K": [421, 460, 270, 112]}, "c": {"300 K": [415, 224, 149, -21], "600 K": [600, 406, 240, 65], "900 K": [659, 476, 285, 118]}}, "conductivity_over_relaxation_time_1e18_per_ohm_m_s": {"300 K": [0.031, 0.3, 2.9, 23], "600 K": [0.028, 0.28, 2.8, 22], "900 K": [0.035, 0.26, 2.5, 21]}, "conductivity_over_relaxation_time_by_axis_1e18_per_ohm_m_s": {"a": {"300 K": [0.043, 0.43, 4.3, 32], "600 K": [0.04, 0.4, 4.0, 31], "900 K": [0.05, 0.37, 3.6, 30]}, "c": {"300 K": [0.0065, 0.058, 0.29, 3.3], "600 K": [0.0043, 0.042, 0.4, 3.5], "900 K": [0.0045, 0.04, 0.4, 3.5]}}, "undoped_seebeck_coefficient_microvolt_per_K": {"600 K": -204, "900 K": -133}, "undoped_seebeck_coefficient_with_scattering_by_density_of_states_microvolt_per_K": {"600 K": -463, "900 K": -371}, "undoped_seebeck_coefficient_by_axis_microvolt_per_K": {"a": {"600 K": -226, "900 K": -150}, "c": {"600 K": 985, "900 K": 720}}, "undoped_conductivity_over_relaxation_time_1e18_per_ohm_m_s": {"600 K": 0.00084, "900 K": 0.026}, "undoped_conductivity_over_relaxation_time_by_axis_1e18_per_ohm_m_s": {"a": {"600 K": 0.0012, "900 K": 0.038}, "c": {"600 K": 4.7e-05, "900 K": 0.0015}}, "undoped_carriers_of_each_sign_per_cm3": {"600 K": 1.1e+16, "900 K": 3.7e+17}, "fermi_level_below_the_valence_band_top_eV": {"300 K": [-0.08, -0.02, 0.07, 0.28], "600 K": [-0.22, -0.1, 0.03, 0.27], "900 K": [-0.38, -0.21, -0.02, 0.25]}, "conductivity_mass_in_electron_masses": {"300 K": [0.92, 0.92, 0.96, 1.2], "600 K": [0.99, 0.99, 1.0, 1.3], "900 K": [1.1, 1.1, 1.1, 1.3]}, "seebeck_mass_in_electron_masses": {"300 K": [1.0, 1.0, 1.2, 1.1], "600 K": [1.2, 1.2, 1.2, 1.3], "900 K": [1.2, 1.2, 1.2, 1.4]}, "highest_power_factor_over_relaxation_time_1e10_W_per_m_K2_s": {"300 K": 6.1, "600 K": 15, "900 K": 27}, "doping_at_that_power_factor_per_cm3": {"300 K": 1e+20, "600 K": 3e+20, "900 K": 1e+21}, "seebeck_coefficient_at_that_power_factor_microvolt_per_K": {"300 K": 119, "600 K": 147, "900 K": 113}, "gap_of_these_bands_eV": 0.9}, "structure": {"cell": {"a": 3.235, "c": 25.587}, "sites": [["W", "1a", 0, 0, 0], ["Mo", "1a", 0, 0, 0.4911], ["Mo", "1b", "1/3", "2/3", 0.2416], ["Mo", "1b", "1/3", "2/3", 0.7497], ["Se", "1a", 0, 0, 0.6839], ["Se", "1a", 0, 0, 0.8154], ["Se", "1b", "1/3", "2/3", 0.4254], ["Se", "1b", "1/3", "2/3", 0.5569], ["S", "1a", 0, 0, 0.1815], ["S", "1a", 0, 0, 0.3017], ["S", "1b", "1/3", "2/3", 0.0602], ["S", "1b", "1/3", "2/3", 0.9397]], "relaxed_in": "r²SCAN+rVV10", "starting_structure": "a calculated one from the Alexandria database"}, "ground_state": {"method": "r²SCAN+rVV10", "program": "dft", "energy_above_hull_meV_per_atom": 14, "magnetic_order": "none"}, "notes_on_the_results": {"notes": ["The bands are r²SCAN's, corrected by a fit to HSE06's own levels at 35 k-points. Near the edges the fit misses a point that is left out of it by about 8 meV, on average.", "The bands have a gap of 0.90 eV, against a gap of 0.60 eV in r²SCAN with spin–orbit coupling. HSE06 was made self-consistent on a thin k-mesh, which can widen a narrow gap by about 0.05 eV.", "The sums count the calculated bands' states within 1.2 eV of the band edges, with BoltzTraP2's limit on the Fermi function's argument (fd._FD_XMAX) set to 60. For the second set, our script finds the mean squared velocity at each energy in bins of 0.005 meV, on up to eight randomly shifted k-meshes.", "BoltzTraP2 interpolated the bands from 537 k-points that symmetry leaves distinct, and misses further points near the edges by about 1 meV. The crystal's lattice planes lie up to 25.6 Å apart, so each k-point near a band edge was put on a line of 16 across the zone, at right angles to those planes. As a check, the sums were repeated with lines of half as many, and with a Fourier series that is smoother from one line to the next, each time with other random shifts. That changes the given tables of Seebeck coefficients and conductivities by 2% or less, with a coefficient's size taken as at least 86 μV/K and at most 500.", "The undoped crystal's own electrons and holes change the coefficient by 10 μV/K or more up to 10¹⁸ per cm³ at 900 K, and the second set's often at heavier doping and lower temperature too. Those values hang on the gap, and on giving electrons and holes the same relaxation time.", "The undoped values hang on the gap, and the coefficient above all on the assumption that electrons and holes have the same relaxation time. At 600 K they hold only for a perfect crystal, since a real one's defects can outnumber so few carriers. At 300 K so few carriers cross the gap that they aren't given.", "The values without an axis are for grains of all orientations side by side. It can conduct under 5% as well along c as it does at best, so the coefficient there is of little use, and a few carriers of the other sign can set it.", "The highest power factor is sought among the dopings of 10¹⁷ to 10²¹ per cm³ that give the coefficient the carriers' own sign, and leave the Fermi level within 0.5 eV of the gap. At 900 K it is still rising at one of those limits.", "The remaining notes are on the crystal's structure and ground state.", "At its size, the gap in r²SCAN+rVV10 is typically 20 to 40% too narrow, by our tests, and can be under half the real one."]}, "run_times": {"this_property": ["r²SCAN single point, 2 runs (12 atoms): 10 s (49 k-points) and 20 s (225 k-points) on 4 vCPUs (AMD EPYC).", "r²SCAN single point with band energies (12 atoms, 144 k-points, bands at 122 k-points): 16 s on 16 vCPUs (AMD EPYC).", "r²SCAN single point with band energies, 2 runs (12 atoms, 144 k-points): 20 s (bands at 21 k-points) and 25 s (bands at 38 k-points) on 4 vCPUs (AMD EPYC).", "r²SCAN+SOC single point with band energies, 5 runs (12 atoms, 144 k-points): from 17 s (bands at 12 k-points) to 37 s (bands at 56 k-points) on 16 vCPUs, summing to 2.0 min.", "Gaussian-process model of a hybrid's correction to the bands, 3 runs: 1 to 2 s each on 4 vCPUs (AMD EPYC), summing to 4 s.", "HSE06+SOC single point with band energies, 3 runs (12 atoms, 25 k-points, light settings): from 5.7 min (bands at 9 k-points) to 5.7 min (bands at 12 k-points) on 16 vCPUs, summing to 17 min.", "r²SCAN+SOC single point with band energies, 5 runs (12 atoms, 144 k-points, bands at 95 k-points): 41 s to 2.9 min each on 16 vCPUs (Intel Xeon), summing to 8.1 min.", "BoltzTraP2, band interpolation and Boltzmann transport, 3 runs (12 atoms, 18 bands): from 27 s (277 irreducible k-points) to 99 s (537 irreducible k-points) on 4 vCPUs (AMD EPYC), summing to 3.8 min.", "Together these used 7.7 vCPU-hours."]}}